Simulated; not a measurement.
{"formula": "MnF4", "space_group": "P4_2/mnm", "property": "effective masses", "method": {"name": "r²SCAN+U+rVV10 without spin–orbit coupling or phonons, as the bare bands' conductivity masses, averaged over each edge's carriers at 300 K", "program": "The DFT code and BoltzTraP2 26.3.1"}, "notes": ["A carrier's mass is the harmonic mean over directions.", "The distance to the next band is the least at one k-point, among the states within 0.1 eV of the edge.", "The moments are held in their order, which a real crystal may have lost at 300 K. Another order, even of nearly the same energy, can halve or double a heavy mass.", "Values are capped at 50 mₑ. A heavier mass is only rough, and the interpolation's noise can make it far too light.", "These masses can depend strongly on the U, and with the same U two codes differed by a quarter in one of our tests. Real carriers in such a crystal may hop as small polarons, which are left out.", "The remaining notes are on the crystal's structure and ground state.", "In our tests on five chlorides and bromides, the gap in r²SCAN with a U was up to 1.5 eV too narrow. We have tested no fluoride, whose gap may be several eV too narrow.", "r²SCAN+U+rVV10 can choose the wrong magnetic order, or give one to a crystal that really has none."], "caution": "Some of these results are doubtful; see the notes after them.", "values": {"electron_mass_mₑ": 1.3, "electron_masses_by_direction_mₑ": {"in the ab plane": "over 50", "along c": 0.45}, "electron_density_of_states_mass_mₑ": 8.0, "effective_density_of_conduction_states_at_300_K_per_cm3": 5.7e+20, "distance_to_the_next_conduction_band_of_its_spin_eV": 0.0, "hole_mass_mₑ": 41, "hole_masses_by_direction_mₑ": {"in the ab plane": 30, "along c": "over 50"}, "hole_density_of_states_mass_mₑ": 28, "effective_density_of_valence_states_at_300_K_per_cm3": 3.7e+21, "distance_to_the_next_valence_band_of_its_spin_eV": 0.0}, "structure": {"cell": {"a": 7.931, "c": 3.704}, "sites": [["Mn", "4f", 0.1343, 0.1343, 0], ["F", "4g", 0.1058, 0.8942, 0], ["F", "4g", 0.3757, 0.6243, 0], ["F", "8i", 0.122, 0.349, 0]], "relaxed_in": "r²SCAN+U+rVV10 (U = 1.7 eV on Mn)", "starting_structure": "a guess, made by putting other elements into another crystal's structure, and relaxing or resizing it with learned potentials"}, "ground_state": {"method": "r²SCAN+U+rVV10", "program": "dft", "energy_above_hull_meV_per_atom": 36, "magnetic_order": "antiferromagnetic"}, "notes_on_the_results": {"notes": ["Electrons: 110 mₑ in the ab plane and 0.45 along c, with a harmonic mean of 1.35. Their density-of-states mass, with all bands and valleys, is 8.01 mₑ. At the edge's own wavevector, the next band of its spin lies 0.01 eV higher. Among the states within 0.1 eV of the edge, that vertical distance falls to zero.", "Holes: 30.3 mₑ in the ab plane and 150 along c, with a harmonic mean of 41.1. Their density-of-states mass, with all bands and valleys, is 27.9 mₑ. At the edge's own wavevector, the next band of its spin lies 0.04 eV lower. Among the states within 0.1 eV of the edge, that vertical distance falls to zero.", "The gap of these bands, 2.18 eV, is well under HSE06's, 3.81, but HSE06 can overstate the gaps of such compounds, so either may be the nearer.", "The magnetic cell is twice as large as the crystal's primitive cell. That folds the bands, so the next band can be the same one, brought from another wavevector.", "The remaining notes are on the crystal's structure and ground state.", "The crystal lies 36 meV per atom above another structure of this formula, one from the Materials Project in space group I4_1/a.", "In rougher runs, whose k-points may differ, another magnetic order lies only 2.3 meV per Mn above the one that is given, and has a gap in r²SCAN+U+rVV10 that is about 0.8 eV narrower."], "on_the_method": {"known_error": "We have no test on magnets or on bands as narrow as its holes', whose masses depend strongly on the functional and the U, and whose real carriers often hop as small polarons."}}, "run_times": {"this_property": ["r²SCAN+U+rVV10 single point with band energies, 7 runs (40 atoms, 96 k-points, spin-polarised): from 38 s (bands at 19 k-points) to 3.3 min (bands at 160 k-points) on 16 vCPUs (AMD EPYC), summing to 18 min.", "BoltzTraP2, band interpolation and Boltzmann transport (40 atoms, 28 bands, 254 irreducible k-points): 7 s on 4 vCPUs (Intel Xeon).", "Together these used 4.9 vCPU-hours."]}}